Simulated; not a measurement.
{"step": "Ni(CH2CHCH2)2* → Ni(CH2CHCH2)(CH2CHCH)* + H*", "covered_by": "H*, 8 in the cell, or 7.6 a nm²", "face": "δ-Ni₂Si(100)", "about": "Part of a network of reactions for the thermal atomic layer deposition of Ni2Si on itself. The slab was cut from the crystal at rev-vdW-DF2's lattice (a = 5.016, b = 3.715, c = 7.040 Å), and is 6.9 Å thick, with its lowest 44% of atoms held and Ni outermost. In rev-vdW-DF2 it had the lowest surface energy, by only 1 to 3%, of 57 endings of 9 low-index faces that aren't polar, each in its smallest cell, at chemical potentials midway between those of the film's equilibria with its two neighbouring solids. In rev-vdW-DF2's tests of this slab with Cl, CO and an adatom, a finer k-mesh than the energies' moved an energy of adsorption by up to 0.007 eV (0.5%), a wider cell (where the site was the same) by 0.009 eV (0.7%), and more held layers by 0.07 eV (5.0%), where the percentages are of those energies' mean size. The film is taken to be this form of the crystal, though it may grow in another, or be amorphous.", "method": "Plane-wave PAW DFT in our DFT code. rev-vdW-DF2 made the structures and vibrations, from starts that learned potentials proposed, and r²SCAN+rVV10, optB88-vdW and RPBE are single points on those structures. optB88-vdW is close kin to rev-vdW-DF2, so their agreement shows little. RPBE has no dispersion, so it binds large fragments too weakly, to the slab and to each other. A star marks what is adsorbed. Energies are electronic, with no zero-point energy unless they say so. PET-MAD ran with D3 dispersion. The slab is Ni48Si24, with its lowest 32 atoms held, in a cell of 1.05 nm² by 22.5 Å, with a dipole correction. Its k-mesh is 2×2 shifted for structures and 3×3 for energies, which are extrapolated from a Gaussian smearing of 0.2 eV. Each energy had a search for lower electronic states. rev-vdW-DF2's also tested for a magnet, and the other methods have spin only where it found one. In a bond or a structure the slab's atoms are marked (s) and the layer's (l), and z is from the slab's highest atom under the layer alone. Atoms count as bonded within 1.22 times the sum of their covalent radii plus 0.1 Å, and hollows of different stacking aren't told apart. Wavenumbers are with the slab held still, so by the reduced mass the stretch of a bond to one of its atoms is too low, by up to about half where that atom is much the lighter. The layer is held still too, so the stretch of a heavy atom's bond to one of its light atoms can be several times too low. The layer's copies are spectators, and whatever the equation names is added to them. Every structure has that same count, which stay whole on the slab but are arranged anew, and its energy is taken against the layer alone, as its own search arranged it, which needn't be the lowest way. What is added can squeeze the spectators into the rest of a small cell, which can cost more than on a wide face at this coverage. Only a metal atom that is added, bare or in a complex, may bond to spectators, and not if one of its ligands is their like. Any other bond to one counts as another species, and so as another step. Whether such a layer would form, or last at a process's temperature, isn't tested here. Each reactant and product is at its lowest found, in a cell of its own with the whole layer. But Ni(CH2CHCH2)2* was sought by landing the free molecule, so a lower form may lie behind a barrier. A path may pass through such a form, and the values still count from the given one.", "the_layer_alone_in_rev-vdW-DF2": {"copies_by_their_bonds": {"H to 2 Ni": 4, "H to 1 Ni and 1 Si": 4}}, "search": "The learned potential PET-MAD began 18 scans and 40 guesses with the bonds half made, tried tops in 64 further arrangements of the spectators, and refined the lowest. DFT tried 2 of its lowest paths, and a lower one may exist. Moves between sites, of the spectators too, are taken to be faster than the step.", "known_errors": ["Against 15 barriers of small molecules on Ru, Rh, Ir and NiAl, derived from measurements (three are those of functionals that match molecular beams, one of them RPBE), the mean absolute error was 0.41 eV (46% of the mean size) in rev-vdW-DF2, 0.50 (55%) in r²SCAN+rVV10, 0.35 (39%) in optB88-vdW and 0.16 (18%) in RPBE. On average rev-vdW-DF2 put the 7 from the gas 0.56 eV (77%) too low, the 5 splittings on the surface 0.29 eV (31%) too low and the 3 recombinations 0.28 eV (22%) too high. In rev-vdW-DF2, 29 differences between them of over 0.2 eV (0.87 on average) were 58% off, and 86% had the right sign. So rev-vdW-DF2 missed our pass mark (0.2 eV and 25%, with differences under 50% off and 85% right in sign). RPBE met it. Trends between faces are barely tested. No measured case had a halogen, a precursor or a large ligand, or was on Mo or a silicide.", "In all 26 whole reactions that were checked against tabulated enthalpies (of metal halides, carbonyls and RuO₄), all four methods put the way from the gaseous precursor to the film too far uphill, by a mean 1.6 to 1.9 eV a molecule (47% to 57% of the mean size). Their spread doesn't show this error, and how it's shared among the steps is unknown.", "That check is of clean faces. Among spectators only two values were checked, water's binding among O on Ru and CO's barrier to burning among O on Rh (with 0.44 of a layer, against the measured 0.5), and the mean absolute error was 0.18 eV (20% of the mean size) in rev-vdW-DF2, 0.33 (37%) in r²SCAN+rVV10, 0.18 (21%) in optB88-vdW and 0.27 (30%) in RPBE. These are too few for a pass.", "A lower arrangement may exist. A fragment that is no step's reactant has seldom had such a start.", "Of 161 random states and tops on covered faces, a search twice as long from another seed found one lower by over 0.1 eV for 29 (18%), by 1.12 eV at most, and only a higher one for 25. It found one for 1 of the 2 that had none.", "In 14 random cases with no spin in the narrower cells, VASP's r²SCAN+rVV10 gave the saddles' heights over their two ends within 0.008 eV of this program's on average (1.0% of their mean size), and 0.04 eV at worst."], "outcome": "The top is a saddle that was converged on DFT's forces, with a negative curvature along its mode. DFT relaxations from its two sides gave the structures before and after it. Those could stop at 0.05 eV/Å, so either may be a shelf and no true minimum.", "top_above_the_reactants_eV": {"covered": {"rev-vdW-DF2": 0.85, "r²SCAN+rVV10": 0.78, "optB88-vdW": 1.0, "RPBE": 1.01, "range": "0.23 eV, 25% of their mean size (0.22 eV without RPBE)"}, "clean": {"rev-vdW-DF2": 0.75, "r²SCAN+rVV10": 0.75, "optB88-vdW": 0.83, "RPBE": 0.82}}, "top_above_the_free_molecule_eV": {"covered": {"rev-vdW-DF2": -1.52, "r²SCAN+rVV10": -1.82, "optB88-vdW": -1.44, "RPBE": 0.31, "range": "2.13 eV, 167% of their mean size (0.38 eV without RPBE)", "signs": "differ, but only by RPBE's"}, "clean": {"rev-vdW-DF2": -2.29, "r²SCAN+rVV10": -2.61, "optB88-vdW": -2.1, "RPBE": -0.55}}, "rise_of_the_top_from_the_clean_face_eV": {"rev-vdW-DF2": 0.77, "r²SCAN+rVV10": 0.79, "optB88-vdW": 0.66, "RPBE": 0.86, "range": "0.20 eV, 26% of their mean size (0.13 eV without RPBE)", "signs": "agree"}, "entrance": "PET-MAD pressed the molecule through the layer onto the slab and lifted it off in several ways, and DFT relaxed only the highest point of the lowest one or two, with the height of its centre held and springs that keep its bonds from stretching far, which can raise it. A point whose layer then moved by over 0.8 Å is passed over, so the easiest way in may be lower. It lay 3.5 Å from the slab, and at -0.32 eV against the free molecule in rev-vdW-DF2. So no clear barrier over the gas was seen, but the potential may hide one further in.", "rates": {"about": "By transition-state theory, at kT/h over the highest in free energy of the top and the two sides, with no tunnelling, diffusion or count of equivalent paths. Where two fragments meet, a constant is per site, and is to be multiplied by both coverages. The adsorbate's atoms vibrate harmonically on a rigid slab, with imaginary modes and those under 50 cm⁻¹ raised to that, which understates the entropy of what is loosely bound. They leave out the layer's own vibrations and the entropy of its arrangements. The products apart have no energy here, so no rise to them is counted.", "°C": [200, 300, 400], "forward": {"rev-vdW-DF2_zero_point_change_to_the_top_eV": -0.15, "rev-vdW-DF2_prefactor_over_the_top_at_300_°C_per_s": "1.7e+12", "log10_rate_constant_per_s": {"rev-vdW-DF2": [4.7, 6.1, 7.0], "r²SCAN+rVV10": [5.5, 6.7, 7.6], "optB88-vdW": [3.2, 4.8, 5.9], "RPBE": [3.1, 4.7, 5.8], "range": [2.4, 2.0, 1.8], "range_without_RPBE": [2.3, 1.9, 1.7]}}, "from_the_gas": {"about": "Of an ideal gas that is trapped at every collision, and then either leaves or takes this step, on 15 sites a nm². It assumes a free way to where the path begins, which may be a ready hole in the layer, so the real chance may be orders of magnitude lower.", "collisions_per_site_and_s_at_10_Pa": [6800.0, 6200.0, 5700.0], "log10_chance_per_collision_if_the_way_in_is_free": {"rev-vdW-DF2": [0.0, 0.0, 0.0], "r²SCAN+rVV10": [0.0, 0.0, 0.0], "optB88-vdW": [0.0, 0.0, 0.0], "RPBE": [-8.4, -7.9, -7.5], "range": [8.4, 7.9, 7.5], "range_without_RPBE": [0.0, 0.0, 0.0]}}}, "in_rev-vdW-DF2": {"apart": {"Ni(CH2CHCH2)2*": "Ni to 2 Ni and 2 Si; C to 1 Ni (×3); Ni to a spectator's H", "H*": "H to 1 Ni and 1 Si"}, "along_the_path": {"before": {"eV_against_the_top_on_the_structures_mesh": -0.66, "parting_C2–H4_Å": 1.15, "bonded": "Ni to 4 Ni and 1 Si; C to 1 Ni (×4); H to 1 Ni; Ni to a spectator's H"}, "top": {"eV_against_the_top_on_the_structures_mesh": 0.0, "parting_C2–H4_Å": 1.92, "bonded": "Ni to 4 Ni and 1 Si; C to 1 Ni (×4); H to 1 Ni; Ni to a spectator's H"}, "after": {"eV_against_the_top_on_the_structures_mesh": -0.13, "parting_C2–H4_Å": 2.34, "bonded": "Ni to 4 Ni and 1 Si; C to 1 Ni (×4); H to 1 Ni and 1 Si; Ni to a spectator's H"}}, "at_the_top": {"bonds_to_the_slab_Å": {"Ni1–Si(s)": [2.27], "Ni1–Ni(s)": [2.58, 2.6, 2.63, 2.65], "C2–Ni(s)": [1.91], "H4–Ni(s)": [1.47], "C7–Ni(s)": [2.04], "C10–Ni(s)": [2.07], "C13–Ni(s)": [2.1]}, "own_bonds_Å": {"Ni1–C2": 1.98, "Ni1–C5": 2.07, "C2–C5": 1.41, "C5–C7": 1.46, "C10–C13": 1.41, "Ni1–C15": 2.0, "C13–C15": 1.45}, "bader_charge_e": -0.31, "bader_charges_e": {"Ni1": 0.3, "C2": -0.25, "C5": -0.08, "C7": -0.15, "C10": -0.14, "C13": -0.09, "C15": -0.11}, "work_function_eV": {"the_layer_alone": 5.42, "with_it": 4.46}, "wavenumbers_cm-1": "473i 105 115 121 146 151 159 197 220 315 322 345 379 410 418 456 476 501 556 664 725 758 796 897 906 919 948 965 972 988 1010 1070 1158 1178 1212 1235 1359 1391 1401 1427 1465 1944 2926 2966 2983 3012 3013 3021 3023 3059 3110", "to_the_nearest_spectators_Å": ["Ni1–H(l) 1.67", "H8–H(l) 2.25", "H14–H(l) 2.54"], "structure_Å": "Ni1 0.00 0.00 1.22; C2 -1.81 0.27 1.99; H3 -2.14 -0.49 2.71; H4 -3.53 0.21 1.13; C5 -1.00 1.32 2.47; H6 -0.62 1.27 3.50; C7 -0.76 2.55 1.72; H8 0.08 3.14 2.13; H9 -1.65 3.19 1.60; C10 -0.12 -3.38 1.92; H11 0.16 -4.44 1.83; H12 -1.13 -3.18 2.29; C13 0.89 -2.43 2.15; H14 1.94 -2.75 2.04; C15 0.63 -1.13 2.75; H16 1.52 -0.62 3.13; H17 -0.19 -1.13 3.46; Si(s) -0.23 -0.13 -1.03; Ni(s) 1.95 -0.43 -0.41; Ni(s) -0.66 2.09 -0.27; Ni(s) -2.41 0.21 0.18; Ni(s) 0.22 -2.36 0.15; H(l) 1.63 0.28 0.97; H(l) 1.34 4.56 0.92; H(l) 3.92 -3.89 0.95"}}, "notes": ["Ni(CH2CHCH2)2* is bound differently on the clean face (Ni to 3 Ni and 2 Si; C to 1 Ni (×4); C to 2 Ni; H to 1 Ni), so the two faces' values are of unlike states.", "The two faces' tops are bound in unlike ways, so their difference includes a change of path."], "run_times": ["a search for a fragment's layers with the learned potential PET-MAD (97 atoms): 1,831 s on 16 vCPUs (AMD EPYC).", "anneals by molecular dynamics, and relaxations with a learned potential, and not DFT (80 atoms): 147 s on one shared H100.", "relaxations with a learned potential, and not DFT (80 atoms): 1 s on one shared H100.", "rev-vdW-DF2 relaxation of a slab in our DFT code, 5 runs (80 atoms): 53 to 96 s each on 16 vCPUs (AMD EPYC, Intel Xeon).", "rev-vdW-DF2 single point on a slab in our DFT code, with a search for lower electronic states, 3 runs (80 to 97 atoms): 20 to 348 s each on 16 vCPUs (AMD EPYC).", "a search for a fragment's poses with the learned potential PET-MAD (89 atoms): 1,311 s on 16 vCPUs (AMD EPYC).", "a search for a step's saddles with the learned potential PET-MAD, 2 runs (89 to 97 atoms): 790 to 1,072 s each on 16 vCPUs (AMD EPYC).", "a search for a fragment's poses among spectators with the learned potential PET-MAD (97 atoms): 896 s on 16 vCPUs (AMD EPYC).", "rev-vdW-DF2 search for a saddle and its ends in our DFT code, with the learned potential PET-MAD choosing the steps (97 atoms): 1,486 s on 16 vCPUs (Intel Xeon).", "r²SCAN+rVV10 single point on a slab in our DFT code, with a search for lower electronic states, 2 runs (80 to 97 atoms): 158 to 230 s each on 16 vCPUs (AMD EPYC, Intel Xeon).", "optB88-vdW single point on a slab in our DFT code, with a search for lower electronic states, 2 runs (80 to 97 atoms): 33 to 46 s each on 16 vCPUs (AMD EPYC).", "RPBE single point on a slab in our DFT code, with a search for lower electronic states, 2 runs (80 to 97 atoms): 46 to 54 s each on 16 vCPUs (AMD EPYC, Intel Xeon).", "rev-vdW-DF2 force constants of an adsorbate by finite differences in our DFT code, 3 runs (97 atoms): 419 to 553 s each on 16 vCPUs (AMD EPYC, Intel Xeon)."]}